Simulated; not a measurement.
{"material": "perovskite SrTiO₃ with 2 Sc for Ti and 1 O vacancy in 4 formula units, in the lowest arrangement found, stress-free", "wanted": "its permittivity, soft modes and gap, as a capacitor's dielectric", "series": ["perovskite SrTiO₃ with n times 2 Sc for Ti and 1 O vacancy, in the lowest arrangement found, stress-free: the share changes", "perovskite SrTiO₃ with 2 M for Ti and 1 O vacancy in 4 formula units, in the lowest arrangement found, stress-free: M changes"], "method": "Plane-wave PAW DFT in VASP 6.6.1 (a patched build, r10), at 0 K and without spin, in a neutral periodic cell, Sr₄Ti₂Sc₂O₁₁. It has a cutoff of 600 eV, mostly the GW potentials, a correction for Pulay stress, and 16 k-points, moved a quarter of a step off Γ. The learned potential PET-MAD relaxed all 8 distinct arrangements of the added and missing atoms. It then searched for distortions from 178 shaken starts, and PBEsol relaxed its lowest 6 minima and went on from the lowest. The arrangements had two searches, of which the second and longer favoured symmetric ones, and replaced the first only if PBEsol put it 3 meV per formula unit lower. As the cell repeats, its added Sc atoms form endless rows of sites under 4 Å apart. Each functional relaxed the atoms and the lattice itself, and went on downhill wherever a vibration at Γ was unstable, alone or with a strain, whose stiffness was taken from the learned potential. So only distortions with this cell's period were tried. Force constants are by central differences: along all 54 directions in PBEsol, and along the soft and polar ones (14 in r²SCAN+rVV10 and 15 in the LDA) in the others, with PBEsol's between the rest. Optical permittivities and Born charges are by perturbation theory, which VASP doesn't have for meta-GGAs. So each permittivity that is labelled r²SCAN+rVV10 has that functional's structure and forces, but PBEsol's optical part and Born charges on that structure. For fields of 1 MV/cm, the atoms are relaxed at fixed strain under the field's forces on their zero-field Born charges, with the symmetry that the field leaves. Gaps are on a finer mesh through Γ. A hybrid's is for the r²SCAN+rVV10 structure, as PBEsol's gap there plus the hybrid's change from it on a coarse mesh. The dielectric-dependent hybrid is PBE0 with its share of exact exchange set to 1 over PBEsol's mean optical permittivity there.", "definitions": "Permittivities are relative and at fixed strain, for one domain with classical ions at 0 K, and have no part from moving walls, hopping defects or carriers. a, b and c are the conventional axes of the ideal perovskite structure, as this cell deforms them. Where it shears them, values along a, b and c are along the three perpendicular directions that lie nearest to them. A mean is a third of the trace. A numerical range is for every force constant being 0.1 eV/Å² stiffer or softer, and a permittivity is given as over a value where a direction that carries a dipole is too flat to resolve. The permittivity between two fields is the change in electric displacement over the change in field, each applied to the relaxed cell. An axis's soft mode is the lowest transverse vibration that gives at least a tenth of the ions' permittivity along it, or else the one that gives most. Where several give about a tenth, a slight change in the forces can change which that is. A negative frequency is an imaginary one. A polar distortion is one that allows a polarisation which the ions on their ideal sites wouldn't, and may be only a dopant's off-centring. Shifts are from the nearest ideal sites, less the anions' mean shift. Their polarisation has no part from the electrons, and includes that of the atoms that move around a dopant or vacancy, which isn't ferroelectricity. Space groups hold within 0.012 Å, and coordinations are Hoppe's effective ones. A cell's framework is the bonds of the cations on Ti's sites, up to 1.3 times each one's mean length. The cell counts as its phase while it keeps most of the ideal framework's bonds, gains few others, and keeps roughly its shape, so it may be tilted, distorted, or rebuilt around a dopant.", "known_errors": ["Against measurements, where the first method is judged by marks that were set beforehand. In these checks alone, a cell with any polar distortion counts as having a 1/ε of 0, since none of the measured crystals is ferroelectric.", "1/ε of titanates and KTaO₃ at room temperature, in r²SCAN+rVV10, PBEsol and the LDA: 5 values are off by a mean 46%, 61% and 32%, or with signs −43%, −61% and −12% (mark 20%). That misses. Scored again afterwards, with each polar cell's own permittivity: 5 values are off by a mean 36%, 42% and 32%, or with signs −33%, −41% and −12%.", "1/ε of rutile, titanates and BaZrO₃ under 50 K, in r²SCAN+rVV10, PBEsol and the LDA: 6 values are off by a mean 32%, 49% and 31%, or with signs −27%, −49% and −2.7% (mark 20%). That misses.", "1/ε between undoped oxides or their axes, in r²SCAN+rVV10, PBEsol and the LDA: 20 changes are off by 23%, 24% and 26% of their mean size (mark 50%); the sign is right in 20, 20 and 20 of 20 (mark 80%). That passes. Scored again afterwards, with each polar cell's own permittivity: 20 changes are off by 24%, 26% and 26% of their mean size; the sign is right in 20, 19 and 20 of 20.", "1/ε with doping or alloying, in rutile, perovskites and MgO, where Al in rutile has only a sign, in r²SCAN+rVV10, PBEsol and the LDA: 7 changes are off by 132%, 122% and 136% of their mean size (mark 50%); the sign is right in 8, 5 and 7 of 10 (mark 80%). That misses. Scored again afterwards, with each polar cell's own permittivity: 7 changes are off by 62%, 72% and 63% of their mean size; the sign is right in 8, 6 and 7 of 10.", "Whether a crystal, alloy or strained film is ferroelectric when cold, in r²SCAN+rVV10, PBEsol and the LDA: it's right in 17, 15 and 17 of 19 (mark 80%). That passes.", "SrTiO₃'s permittivity between ±1 MV/cm at room temperature, from a fit that is probably extrapolated, and which of two directions in rutile a field lowers more, in r²SCAN+rVV10, PBEsol and the LDA: 1 value is off by 39%, 54% and 17%, or with signs 39%, 54% and 17% (mark 30%); the sign is right in 1, 1 and 1 of 1 (mark 100%). That misses.", "Undoped oxides' soft modes at room temperature, in r²SCAN+rVV10, PBEsol and the LDA: 11 values are off by a mean 17%, 27% and 15%, or with signs −14%, −27% and −9% (mark 15%). That misses.", "Undoped oxides' lattice constants at room temperature, in r²SCAN+rVV10, PBEsol and the LDA: 12 values are off by a mean 0.2%, 0.3% and 1.2%, or with signs −0.2%, −0.3% and −1.2% (mark 0.5%). That passes.", "Undoped oxides' optical permittivity, which for the first method is PBEsol's on its structure, in r²SCAN+rVV10, PBEsol and the LDA: 7 values are off by a mean 15%, 16% and 15%, or with signs 15%, 16% and 15% (mark 10%). That misses.", "Undoped oxides' gaps, mostly optical ones, in HSE06, the dielectric-dependent hybrid, r²SCAN+rVV10, PBEsol and the LDA: 18 values are off by a mean 8%, 6%, 29%, 42% and 40%, or with signs −2.6%, 3.0%, −29%, −42% and −40% (mark 10%); 11 changes are off by 38%, 20%, 38%, 48% and 43% of their mean size (mark 50%); the sign is right in 10, 11, 10, 9 and 10 of 11 (mark 80%). That passes.", "Undoped SrTiO₃ is slightly ferroelectric here in r²SCAN+rVV10 and PBEsol, but not in the LDA, so a change that undoes this can raise its permittivity. The real crystal isn't polar even when cold, because of its ions' quantum motion, which is left out here.", "A ferroelectric cell's permittivity is that of one frozen domain. So a dopant or strain that makes it more polar can lower it here, and yet raise it at room temperature, by bringing the Curie point nearer. No such permittivity has a check against measurements.", "A finer k-mesh moved a soft mode's force constant by up to 0.1 eV/Å² in rutile, anatase and SrTiO₃, which is about 3% of a permittivity of 100, and 30% of one of 1,000. Equivalent axes can differ by as much. Four cases were repeated whole on finer meshes, which moved their gaps by under 1%.", "In the first 63 repeats in Quantum ESPRESSO, with other potentials, PBEsol's 1/ε differed by a median 3%. Soft crystals differed more: KTaO₃'s permittivity was about 330 here and 2,500 there, and BaO's 109 and 75.", "A doped cell is one arrangement, and not an average over them. So the arrangement, and the cell's shape, can decide the sign of a change, and of a trend with the share.", "The learned potential slightly favours polar forms. Of the first 135 cells that were searched again from another seed, two ended lower, by 1 and 4 meV per formula unit. "], "doubts": ["Some of these results are doubtful; see the notes after them."], "static_permittivity_along_a_b_c": {"r²SCAN+rVV10": [28.7, 28.3, 25.6], "PBEsol": [33.0, 31.9, 24.6], "LDA": [30.7, 28.5, 31.5]}, "mean_static_permittivity": {"r²SCAN+rVV10": 27.6, "PBEsol": 29.8, "LDA": 30.2}, "principal_static_permittivities": {"r²SCAN+rVV10": [25.4, 28.3, 29.0], "PBEsol": [24.5, 31.9, 33.2], "LDA": [28.5, 29.3, 32.9]}, "optical_permittivity_along_a_b_c": {"PBEsol on the r²SCAN+rVV10 structure": [4.57, 4.76, 4.77], "PBEsol": [4.56, 4.75, 4.74], "LDA": [4.62, 4.82, 4.88]}, "along a (the most polarisable axis in PBEsol)": {"static_permittivity's_numerical_range": {"r²SCAN+rVV10": [27.9, 29.6], "PBEsol": [31.8, 34.5], "LDA": [29.7, 31.8]}, "permittivity_between_fields_of_±1_MV_per_cm": {"r²SCAN+rVV10": 28.7, "PBEsol": 32.9, "LDA": 30.6}, "polarisation_gained_in_each_field_uC_per_cm2": {"r²SCAN+rVV10": [2.46, 2.44], "PBEsol": [2.84, 2.82], "LDA": [2.63, 2.61]}, "energy_stored_in_each_field_J_per_cm3": {"r²SCAN+rVV10": [1.23, 1.22], "PBEsol": [1.42, 1.4], "LDA": [1.32, 1.3]}}, "soft_mode_along_a_b_c_per_cm": {"r²SCAN+rVV10": [115, 152, 184], "PBEsol": [112, 148, 283], "LDA": [116, 176, 73]}, "its_share_of_the_ions'_permittivity": {"r²SCAN+rVV10": [0.24, 0.18, 0.13], "PBEsol": [0.27, 0.13, 0.44], "LDA": [0.23, 0.25, 0.11]}, "the_cell's_lowest_and_highest_optical_vibration_per_cm": {"PBEsol": [70, 813]}, "gap_eV": {"r²SCAN+rVV10": 3.42, "PBEsol": 2.97, "LDA": 2.93, "HSE06": 4.62, "dielectric-dependent hybrid": 5.02}, "dielectric-dependent_hybrid's_share_of_exact_exchange": 0.213, "space_group": {"r²SCAN+rVV10": "Cm, with a polar distortion", "PBEsol": "Cm, with a polar distortion", "LDA": "Cm, with a polar distortion"}, "a_b_c_A": {"r²SCAN+rVV10": [4.031, 3.937, 4.0], "PBEsol": [4.024, 3.929, 3.996], "LDA": [3.988, 3.897, 3.936]}, "angles_deg": {"r²SCAN+rVV10": [90.0, 91.2, 90.0], "PBEsol": [90.0, 91.3, 90.0], "LDA": [90.0, 91.2, 90.0]}, "volume_per_formula_unit_A3": {"r²SCAN+rVV10": 63.48, "PBEsol": 63.18, "LDA": 61.15}, "mean_polar_shift_of_Ti_along_a_b_c_A": {"r²SCAN+rVV10": [0.092, 0.0, -0.14], "PBEsol": [0.103, 0.0, -0.153], "LDA": [0.091, 0.0, -0.117]}, "polarisation_of_the_ions'_shifts_by_formal_charges_uC_per_cm2": {"r²SCAN+rVV10": 16.3, "PBEsol": 18.6, "LDA": 16.0}, "mean_angle_at_the_anions_that_join_octahedra_deg": {"r²SCAN+rVV10": 163.2, "PBEsol": 162.1, "LDA": 162.6}, "what_explains_them_in_r²SCAN+rVV10": {"by_element": {"Sr": {"mean_bond_A": 2.685, "shortest_bond_A": 2.536, "coordination": 8.7, "largest_shift_A": 0.33, "mean_PBEsol_born_charge_along_a_b_c_e": [2.56, 2.48, 2.45]}, "Sc": {"mean_bond_A": 2.052, "shortest_bond_A": 1.964, "coordination": 5.2, "largest_shift_A": 0.26, "mean_PBEsol_born_charge_along_a_b_c_e": [4.01, 4.71, 4.1]}, "Ti": {"mean_bond_A": 1.905, "shortest_bond_A": 1.804, "coordination": 5.0, "largest_shift_A": 0.19, "mean_PBEsol_born_charge_along_a_b_c_e": [4.69, 5.3, 5.87]}, "O": {"largest_shift_A": 0.65, "mean_PBEsol_born_charge_along_a_b_c_e": [-2.51, -2.72, -2.7]}}, "framework's_bonds": {"ideal": 22, "lost": 0, "new": 0}, "cations_on_the_sites_beside_each_anion_vacancy": ["Sc Ti"], "valence_edge": {"over_the_mean_potential_at_the_oxygen_cores_eV": 121.93, "elements'_shares": {"O": 0.97}}, "conduction_edge": {"over_the_mean_potential_at_the_oxygen_cores_eV": 125.35, "elements'_shares": {"Ti": 0.74, "Sc": 0.17, "O": 0.05, "Sr": 0.05}}}, "changes": {"from": "perovskite SrTiO₃, stress-free", "1000 over the mean static permittivity": {"r²SCAN+rVV10": 34.8, "PBEsol": 30.4, "LDA": 31.6, "methods_agree_on_the_sign": "yes"}, "the permittivity between fields of ±1 MV/cm along the most polarisable axis": {"r²SCAN+rVV10": -210.3, "PBEsol": -234.1, "LDA": -164.4, "methods_agree_on_the_sign": "yes"}, "the gap, in eV": {"r²SCAN+rVV10": 1.04, "PBEsol": 0.85, "LDA": 0.95, "HSE06": 1.13, "dielectric-dependent hybrid": 1.6, "methods_agree_on_the_sign": "yes"}}, "r²SCAN+rVV10_structure": {"cell_A": [[4.031, 3.937, -0.04], [4.031, -3.937, -0.04], [0.081, 0.0, -8.0]], "fractional_positions": {"Sr": "0.0134 0.0136 0.5320; 0.0105 0.0055 0.9830; 0.5136 0.5134 0.5320; 0.5055 0.5105 0.9830", "Sc": "0.0162 0.5162 0.7526; 0.9648 0.4648 0.2479", "Ti": "0.5075 0.0075 0.7659; 0.5078 0.0078 0.2589", "O": "0.0301 0.5301 0.4850; 0.0592 0.5592 0.0182; 0.2680 0.2538 0.7498; 0.5277 0.0277 0.4906; 0.1980 0.1436 0.2524; 0.4762 0.9762 0.9964; 0.2724 0.7724 0.7316; 0.7558 0.2558 0.7641; 0.7538 0.7680 0.7498; 0.7260 0.2260 0.2044; 0.6436 0.6980 0.2524"}}, "notes_on_the_results": {"doubts": ["In the LDA the cell is polar, so its permittivity may be a frozen ferroelectric's, and far from that at room temperature."]}, "run_times": ["a search with the learned potential PET-MAD (19 atoms): 132 s on 16 vCPUs (AMD EPYC).", "a search with the learned potential PET-MAD (19 atoms): 140 s on 32 vCPUs (AMD EPYC).", "PBEsol relaxation in VASP, 7 runs (19 atoms): 155 to 557 s each on 16 vCPUs (AMD EPYC, Intel Xeon).", "PBEsol forces on displaced atoms in VASP, 4 runs (19 atoms): 763 to 1,054 s each on 16 vCPUs (AMD EPYC, Intel Xeon).", "r²SCAN+rVV10 relaxation in VASP (19 atoms): 989 s on 16 vCPUs (Intel Xeon).", "PBEsol permittivity and Born charges by perturbation theory in VASP, 2 runs (19 atoms): 605 to 660 s each on 16 vCPUs (AMD EPYC, Intel Xeon).", "r²SCAN+rVV10 forces on displaced atoms in VASP, 4 runs (19 atoms): 620 to 815 s each on 16 vCPUs (AMD EPYC).", "r²SCAN+rVV10 relaxation under constant forces in VASP, 2 runs (19 atoms): 779 to 788 s each on 16 vCPUs (AMD EPYC, Intel Xeon).", "r²SCAN+rVV10 levels on a fine mesh in VASP (19 atoms): 329 s on 16 vCPUs (AMD EPYC).", "PBEsol relaxation under constant forces in VASP, 2 runs (19 atoms): 176 to 196 s each on 16 vCPUs (AMD EPYC, Intel Xeon).", "PBEsol levels on a fine mesh in VASP, 2 runs (19 atoms): 184 to 188 s each on 16 vCPUs (AMD EPYC).", "LDA relaxation in VASP (19 atoms): 264 s on 16 vCPUs (AMD EPYC).", "LDA forces on displaced atoms in VASP, 3 runs (19 atoms): 176 to 937 s each on 16 vCPUs (AMD EPYC, Intel Xeon).", "LDA permittivity and Born charges by perturbation theory in VASP (19 atoms): 524 s on 16 vCPUs (AMD EPYC).", "LDA relaxation under constant forces in VASP, 2 runs (19 atoms): 156 to 230 s each on 16 vCPUs (AMD EPYC).", "LDA levels on a fine mesh in VASP (19 atoms): 189 s on 16 vCPUs (AMD EPYC).", "HSE06 single point in VASP (19 atoms): 442 s on 32 vCPUs (AMD EPYC).", "dielectric-dependent hybrid single point in VASP (19 atoms): 372 s on 32 vCPUs (AMD EPYC)."]}